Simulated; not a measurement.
{"reaction": "[SnF₅(H₂O)]⁻ + F⁻ ⇌ [SnF₆]²⁻ + H₂O", "what": "Binding of F⁻, to give Sn(IV) with 6 × fluoride, at a net charge of −2", "ligand": {"name": "fluoride", "as_a_neutral_molecule": "HF", "SMILES_without_its_movable_protons,_and_with_its_donors_numbered": "[F-:1]"}, "about": "An equilibrium in water at 25 °C and infinite dilution, of the sort that decides what wet etches, cleans and polishes dissolve and keep in solution. A complex here has one central atom, and is given in its lowest form found, with whatever number of bound waters that has. Ions and ligands are crossed to fill series, so many of these species would really precipitate, polymerise or react further, or form too slowly to be seen, and none of that is considered.", "series": ["Binding of F⁻, to give M(IV) with 6 × fluoride, at a net charge of −2", "Binding of L, with a charge of −1, to give Sn(IV) with 6 × L, at a net charge of −2", "Binding of F⁻, to give Sn(IV) with n × fluoride, at a net charge of +4 − n"], "method": {"solvent": "There are two models of the water, both inside a continuum. The fuller one gives each solute 12 explicit outer waters, beyond any that are bound to its centre. The other has no outer waters. The continuum has no hydrogen bonds, and hydrates small or highly charged ions too weakly, so without outer waters a reaction that neutralises charge is often too favourable by many powers of ten.", "structures": "The learned potential OrbMol-v2, with a cheap continuum and corrections from DFT, searched the number of bound waters, the donors, the protons' places, the shape and the conformation. The lowest forms were then relaxed in B3LYP-D4 by PySCF, in C-PCM water with SMD's radii, with def2-SVP on H to F, def2-TZVP on heavier atoms (less the main groups' f functions), and diffuse functions on N, chalcogens and halogens. They were ranked by their free energy in ωB97M-V, the main method, less 8 kJ/mol for each bound water, which is our estimate of its gain from outer waters. The lowest was given outer waters, as were any close second and any likely form with one or two more bound waters, which may last only among outer ones. The lowest of those was then taken, by that method and the potential's vibrations, or by DFT's own where those were in doubt. It's used in every method. The model with no outer waters uses the form from which that cluster was begun, which needn't be its own lowest. Except under its clusters, a species is described below as it is with no outer waters.", "outer_waters": "The learned potential searched about 250 arrangements of the outer waters on that form, and B3LYP-D4 relaxed the whole of the likeliest cluster in which the solute keeps its protons and ligands. Its vibrations are from one-sided differences of DFT's forces, less the potential's estimate of their anharmonic error. A solute X has the chemical potential of X(H₂O)₁₂, less that of (H₂O)₁₂ at a twelfth of the liquid's concentration. One minimum so stands for the liquid's many arrangements. Bound waters may come off as it relaxes, which leaves more than 12 outer ones, and those further ones are subtracted at water's own chemical potential. The solute's conformation isn't searched again among the waters, so it may keep an inner hydrogen bond that they would really open. A free ligand, or an ion with only water's ligands, usually has the mean of two or three independent searches. Any CCSD(T) value with outer waters is ωB97M-V's, plus what CCSD(T) changes in the reaction without them, in which each proton is for this counted as H₃O⁺ less H₂O. There is none if a species has another form among the waters.", "free_energies": "All methods share the terms for nuclear motion: a rigid rotor with B3LYP-D4's unscaled harmonic vibrations, from differences of its forces, with Grimme's free-rotor entropy for modes under about 100 cm⁻¹. Small imaginary wavenumbers, which waters' nearly free turns often give, count as real. The terms include the spin's multiplicity and the symmetry number, which for a complex and its clusters is that of its donors on the nearest ideal polyhedron, halved if it's chiral and its ligand isn't. A linear complex has the whole molecule's, if that is larger. Other forms, conformers and orbital degeneracy aren't counted. Solutes are at 1 mol/L, and water is the pure liquid.", "energies": "Final energies are single points by PySCF, in the def2-TZVPD basis with density fitting, in SMD's continuum of water at 25 °C, with SMD18's radii for Br and I and at least 2 Å for each metal. Elements past Kr have def2's scalar-relativistic core potentials, and there is no other relativity, no spin–orbit coupling and no counterpoise correction. The second continuum is C-PCM, with 1.2 times the van der Waals radii (1.32 Å for H, and at least 2.4 Å for metals) and no surface tensions. The values in a vacuum are on the same structures. There most ions with two or more negative charges don't bind their last electrons, which only the basis holds in. CCSD(T) is a composite estimate of its basis limit in a vacuum, with ωB97M-V's solvation energy added: Hartree–Fock in quadruple zeta, MP2's correlation extrapolated from triple and quadruple zeta (both by PySCF), and Psi4's DLPNO-CCSD(T) less its local MP2 in triple zeta, with its normal cut-offs, but for a tight one on pairs and looser ones on triples. The bases are jun-cc-pV(n+d)Z for H, B to F and Al to Cl, cc-pwCVnZ for the d block, and aug-cc-pwCVnZ less its highest diffuse shell for the heavier p block, with core potentials from Cu on. The d block's outer cores and the heavier p block's d shells are correlated, and other cores are frozen. On 14 small reactions of ours, the local approximation was 0.014 eV (0.6% of their mean size) from canonical CCSD(T) on average, and at most 0.04 eV (3%), and bound every complex a little too weakly.", "water": "With outer waters, a water molecule's chemical potential is the step from (H₂O)₁₂ to (H₂O)₁₃, by the means of about 16 searches of each. Without them, it's that of one molecule in the continuum, at 55.34 mol/L.", "properties": "Charges, spins and Wiberg's bond orders are of ωB97M-V's orbitals in SMD, in intrinsic atomic orbitals that are built on the free atoms' Hartree–Fock orbitals. The frontier levels are that calculation's too, where the lowest empty one is often a diffuse state, and the dipole is about the centre of mass.", "tests": "Of 464 species that were searched again with twice the starts, 13 came out over 14 kJ/mol lower with outer waters, which is 2.5 powers of ten in a constant, and 13 as much higher. The largest fall was 25 kJ/mol. Of 925 searches of outer waters on ions that had several, 1 ended over 25 kJ/mol above their middle one, or the lower of two. Such a stray is left out, but wouldn't be noticed in a complex with a ligand, which nearly always has only one. In 189 reactions with no outer waters, ωB97M-V/def2-QZVPPD was 2.9 kJ/mol from the main method on average (4.2% of their free energies' mean size). In 189 reactions with no outer waters, ωB97M-V by Psi4 was 0.9 kJ/mol from the main method on average (1.3% of their free energies' mean size).", "runs": "The runs below include those on rival forms, whose warnings needn't apply to the forms that are used."}, "results": [{"model": "with 12 outer waters", "equation": "[SnF₅(H₂O)]⁻ + F⁻ ⇌ [SnF₆]²⁻ + H₂O", "known_error": "Against 553 binding constants that were measured, or follow from measured constants, ωB97M-V's values with 12 outer waters were 2.5 powers of ten off on average (50% of their mean size), with a mean error of +1.8. The other methods' average misses were: PBE0-D3(BJ) 3.3, r²SCAN-D4 2.9, CCSD(T) 2.5 (on 131). Between like-charged cases that differ only in the ion or the ligand, the 2741 changes were off by 67% of their measured mean size, and 92% of the 1754 of a power of ten or more had the right sign. Within one oxidation state, the 2708 changes were off by 67% of their measured mean size, and 92% of the 1736 of a power of ten or more had the right sign. The check of ωB97M-V, whose marks were 2 powers of ten, 50% and 85%, was missed. For the 270 with a ligand that we class, like this one, as binding by one donor, the mean error was +0.3, with a standard deviation of 1.9. For the 12 with this case's charges, the mean error was −0.8, with a standard deviation of 2.0. For the 4 with this ion, the mean error was −1.0. For the 44 with this ligand, the mean error was +0.1, with a standard deviation of 1.5.", "scatter": "Independent searches of one solute's outer waters scatter by about 6 kJ/mol, which here is a standard deviation of about 1.5 in the value.", "log₁₀ K of binding": {"ωB97M-V": 0.8, "PBE0-D3(BJ)": -0.6, "r²SCAN-D4": -0.9, "CCSD(T)": 2.0}, "agreement": "The 4 methods differ in sign, and span 2.9. They share the structures and the model of the water, whose errors aren't in that spread."}, {"model": "with no outer waters", "equation": "[SnF₅(H₂O)]⁻ + F⁻ ⇌ [SnF₆]²⁻ + H₂O", "known_error": "Against 553 binding constants that were measured, or follow from measured constants, ωB97M-V's values with no outer waters were 9.3 powers of ten off on average (185% of their mean size), with a mean error of +9.3. The other methods' average misses were: PBE0-D3(BJ) 10.0, r²SCAN-D4 10.1, LC-ωPBE-D3(BJ) 10.4, CCSD(T) 9.1 (on 188). Between like-charged cases that differ only in the ion or the ligand, the 2741 changes were off by 121% of their measured mean size, and 93% of the 1754 of a power of ten or more had the right sign. Within one oxidation state, the 2708 changes were off by 120% of their measured mean size, and 93% of the 1736 of a power of ten or more had the right sign. The check of ωB97M-V, whose marks were 2 powers of ten, 50% and 85%, was missed. For the 270 with a ligand that we class, like this one, as binding by one donor, the mean error was +6.9, with a standard deviation of 5.1. For the 12 with this case's charges, the mean error was +3.5, with a standard deviation of 5.4. For the 4 with this ion, the mean error was +12.3. For the 44 with this ligand, the mean error was +14.4, with a standard deviation of 3.7.", "log₁₀ K of binding": {"ωB97M-V": 17.6, "PBE0-D3(BJ)": 17.4, "r²SCAN-D4": 18.4, "LC-ωPBE-D3(BJ)": 17.1, "CCSD(T)": 18.8}, "agreement": "The 5 methods agree in sign, and span 1.7, or 10% of ωB97M-V's value. They share the structures and the model of the water, whose errors aren't in that spread.", "in_another_continuum": {"ωB97M-V in C-PCM": 18.1}}], "free_energy's_parts_kJ_per_mol": {"ωB97M-V energy in a vacuum": 89.5, "ωB97M-V SMD solvation": -191.9, "B3LYP-D4 nuclear motion, with spin and symmetry": 2.2, "total with no outer waters": -100.3, "ωB97M-V change to the model with outer waters": 95.5, "total with 12 outer waters": -4.8}, "species": [{"species": "[SnF₅(H₂O)]⁻", "spin": "singlet", "coordination_number": 6, "shape": "octahedral", "opposite_each_other": ["F and F", "F and F", "F and H₂O"], "bonds_to_the_centre": [{"donor": "F", "B3LYP-D4_lengths_Å": [1.985, 1.988, 1.989, 1.989, 1.99], "ωB97M-V_bond_orders": [0.49, 0.48, 0.48, 0.48, 0.48]}, {"donor": "H₂O", "B3LYP-D4_lengths_Å": [2.215], "ωB97M-V_bond_orders": [0.31]}], "ωB97M-V_charges_e": {"Sn": 2.16, "F, on average": -0.67, "H₂O": 0.21}, "most_positive_proton": {"on": "O", "ωB97M-V_charge_e": 0.452, "B3LYP-D4_bond_length_Å": 0.975}, "ωB97M-V_levels_eV": {"highest filled": -12.441, "lowest empty": 0.247}, "ωB97M-V_dipole_D": 9.08, "ωB97M-V_SMD_solvation_energy_kJ_per_mol": -300.3, "CCSD_T1_diagnostic": 0.0145, "B3LYP-D4_zero_point_energy_kJ_per_mol": 89.4, "symmetry_number": 4, "searched": {"relaxations by the learned potential": 352, "constitutions ranked by DFT": 6, "forms that DFT began to relax": 4}, "its_clusters_with_outer_waters": [{"hydrogen_bonds_given_to_the_outer_waters": 2, "hydrogen_bonds_taken_from_them": 6, "ωB97M-V_charge_on_them_e": -0.01, "B3LYP-D4_bonds_to_the_centre_Å": {"F": [1.999, 1.999, 2.0, 2.005, 2.016], "H₂O": [2.085]}, "ωB97M-V_chemical_potential_less_that_with_no_outer_waters_kJ_per_mol": -27.6}]}, {"species": "F⁻", "spin": "singlet", "ωB97M-V_most_negative_donor's_charge_e": -1.0, "ωB97M-V_levels_eV": {"highest filled": -10.196, "lowest empty": 3.901}, "ωB97M-V_dipole_D": 0.0, "ωB97M-V_SMD_solvation_energy_kJ_per_mol": -358.7, "CCSD_T1_diagnostic": 0.0207, "B3LYP-D4_zero_point_energy_kJ_per_mol": 0.0, "symmetry_number": 1, "its_clusters_with_outer_waters": [{"hydrogen_bonds_given_to_the_outer_waters": 0, "hydrogen_bonds_taken_from_them": 5, "ωB97M-V_charge_on_them_e": -0.36, "ωB97M-V_chemical_potential_less_that_with_no_outer_waters_kJ_per_mol": -73.5}, {"hydrogen_bonds_given_to_the_outer_waters": 0, "hydrogen_bonds_taken_from_them": 4, "ωB97M-V_charge_on_them_e": -0.35, "ωB97M-V_chemical_potential_less_that_with_no_outer_waters_kJ_per_mol": -68.4}, {"hydrogen_bonds_given_to_the_outer_waters": 0, "hydrogen_bonds_taken_from_them": 4, "ωB97M-V_charge_on_them_e": -0.33, "ωB97M-V_chemical_potential_less_that_with_no_outer_waters_kJ_per_mol": -70.5}]}, {"species": "[SnF₆]²⁻", "spin": "singlet", "coordination_number": 6, "shape": "octahedral", "bonds_to_the_centre": [{"donor": "F", "B3LYP-D4_lengths_Å": [2.006, 2.006, 2.006, 2.007, 2.007, 2.007], "ωB97M-V_bond_orders": [0.46, 0.46, 0.46, 0.46, 0.46, 0.46]}], "ωB97M-V_charges_e": {"Sn": 2.15, "F, on average": -0.69}, "ωB97M-V_levels_eV": {"highest filled": -12.109, "lowest empty": 0.541}, "ωB97M-V_dipole_D": 0.01, "ωB97M-V_SMD_solvation_energy_kJ_per_mol": -820.1, "CCSD_T1_diagnostic": 0.0148, "B3LYP-D4_zero_point_energy_kJ_per_mol": 27.9, "B3LYP-D4_symmetric_stretch_of_the_bonds_to_the_centre_cm⁻¹": 528, "symmetry_number": 24, "searched": {"relaxations by the learned potential": 352, "constitutions ranked by DFT": 2, "forms that DFT began to relax": 2}, "B3LYP-D4_harmonic_wavenumbers_cm⁻¹": "132 137 139 211 212 214 218 219 222 441 441 517 517 518 528", "B3LYP-D4_atoms_Å": "Sn 0.000 0.000 0.000; F 1.106 0.737 -1.503; F -0.477 -1.586 -1.133; F 0.476 1.586 1.132; F -1.107 -0.738 1.502; F -1.604 0.980 -0.701; F 1.604 -0.982 0.701", "its_clusters_with_outer_waters": [{"hydrogen_bonds_given_to_the_outer_waters": 0, "hydrogen_bonds_taken_from_them": 9, "ωB97M-V_charge_on_them_e": -0.39, "B3LYP-D4_bonds_to_the_centre_Å": {"F": [1.995, 1.998, 1.998, 2.01, 2.011, 2.015]}, "ωB97M-V_chemical_potential_less_that_with_no_outer_waters_kJ_per_mol": -12.0}], "the_first_cluster's_B3LYP-D4_atoms_Å": "Sn 0.000 0.000 0.000; F 0.515 1.409 -1.319; F 0.037 -1.402 -1.422; F -0.068 1.376 1.463; F -0.442 -1.426 1.347; F -1.931 0.339 -0.372; F 1.951 -0.324 0.383; O -2.315 -2.916 -1.473; H -1.465 -2.433 -1.504; H -2.547 -2.932 -0.514; O 1.314 1.553 3.891; H 0.725 0.989 4.439; H 0.856 1.596 3.029; O -3.880 -0.240 1.493; H -3.319 0.000 0.729; H -3.365 0.120 2.253; O -0.415 -0.321 5.082; H 0.035 -1.094 4.649; H -0.553 -0.567 6.009; O 2.450 0.860 -3.202; H 1.726 1.096 -2.586; H 2.933 0.146 -2.726; O -2.825 -2.811 1.278; H -3.355 -1.986 1.391; H -1.915 -2.482 1.414; O -4.169 -1.188 -2.562; H -3.510 -1.825 -2.190; H -4.692 -1.712 -3.186; O 0.894 -2.199 3.622; H 0.385 -2.043 2.800; H 1.723 -1.688 3.461; O 4.127 3.025 -3.447; H 3.525 2.248 -3.327; H 4.368 3.289 -2.547; O -2.172 0.959 3.336; H -1.501 1.200 2.669; H -1.659 0.449 4.002; O 3.632 -1.120 -1.628; H 3.091 -0.886 -0.845; H 4.544 -0.915 -1.371; O 2.989 -0.477 2.964; H 2.505 0.289 3.354; H 2.735 -0.445 2.021"}], "run_times": ["a search by a learned potential (OrbMol-v2, with a cheap continuum), with single points by B3LYP-D4 in C-PCM water in PySCF, 3 runs (3 to 9 atoms): 18 to 62 s each on 8 vCPUs (AMD EPYC, Intel Xeon).", "relaxation of the likeliest forms by B3LYP-D4 in C-PCM water, in PySCF, 3 runs (3 to 9 atoms): 17 to 176 s each on 4 vCPUs (AMD EPYC).", "a search by a learned potential (OrbMol-v2, with a cheap continuum), with single points and forces by B3LYP-D4 in C-PCM water in PySCF, 2 runs (7 to 9 atoms): 49 to 58 s each on 8 vCPUs (AMD EPYC, Intel Xeon).", "vibrations by B3LYP-D4 in C-PCM water, in PySCF, 3 runs (3 to 9 atoms): 5 to 216 s each on 4 vCPUs (AMD EPYC, Intel Xeon).", "def2-TZVPD single points in PySCF, in four functionals in SMD water, and in ωB97M-V also in C-PCM and a vacuum, 5 runs (1 to 9 atoms): 8 to 151 s each on 4 vCPUs (AMD EPYC, Intel Xeon).", "a search of outer waters by a learned potential (OrbMol-v2, with a cheap continuum), 5 runs (37 to 45 atoms): 409 to 809 s each on 32 vCPUs (AMD EPYC, Intel Xeon).", "relaxation with outer waters by B3LYP-D4 in C-PCM water, in PySCF, 5 runs (37 to 45 atoms): 219 to 1,156 s each on 16 vCPUs (AMD EPYC).", "vibrations with outer waters by B3LYP-D4 in C-PCM water, in PySCF, 6 runs (37 to 45 atoms): 590 to 1,858 s each on 32 vCPUs (AMD EPYC, Intel Xeon).", "def2-TZVPD single points in PySCF, in three functionals in SMD water, 2 runs (43 to 45 atoms): 810 to 900 s each on 16 vCPUs (AMD EPYC).", "single point by B3LYP-D4 in C-PCM water, in PySCF (1 atoms): 10 s on 4 vCPUs (AMD EPYC).", "def2-TZVPD single points in PySCF, in three functionals in SMD water, 3 runs (37 atoms): 510 to 528 s each on 8 vCPUs (AMD EPYC)."]}